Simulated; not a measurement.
{"formula": "V3W4Mo", "space_group": "P4/mmm", "property": "Bader charges", "method": {"name": "r²SCAN, with Bader's analysis of the density", "program": "our DFT code", "known_error": "In our tests on over 100 crystals, our DFT code's and VASP's mean charges of an element differed by 0.01 e in the median, and by about 0.3 e at most, in perchlorates, where our DFT code's match a calculation with all the electrons."}, "notes": ["Sites are numbered by element in the order of the structure's list, and are given only where an element's atoms differ by 0.05 e or more.", "A Bader charge is not an oxidation state: in a salt it's usually smaller, and in an alloy it also counts how the atoms share the space.", "Our own script averages the atoms' charges, and gives any maximum of the density on a bond between two like atoms of a non-metal or metalloid to those atoms.", "Electrons between the atoms, as in an electride, count as an atom's unless the density has a maximum there.", "The values leave out spin–orbit coupling."], "values": {"mean_charges_e": {"V": 0.75, "W": -0.57, "Mo": 0.01}, "charges_of_unlike_sites_e": {"W1": -0.73, "W2": -0.4}, "mean_basin_volumes_Å3": {"V": 10.2, "W": 18.2, "Mo": 14.7}}, "structure": {"cell": {"a": 3.091, "c": 12.357}, "sites": [["V", "1a", 0, 0, 0], ["V", "2g", 0, 0, 0.247], ["W", "2h", 0.5, 0.5, 0.1238], ["W", "2h", 0.5, 0.5, 0.3712], ["Mo", "1b", 0, 0, 0.5]], "relaxed_in": "r²SCAN", "starting_structure": "a calculated one from the Alexandria database"}, "ground_state": {"method": "r²SCAN", "program": "our DFT code", "energy_above_hull_meV_per_atom": 20, "magnetic_order": "none"}, "run_times": {"this_property": ["Our DFT code, r²SCAN single point with Bader charges (8 atoms, 726 k-points): 30 s on 4 vCPUs (AMD EPYC)."]}}